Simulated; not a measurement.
{"formula": "Sr2P7Cl", "space_group": "C2/c", "property": "Bader charges", "method": {"name": "r²SCAN+rVV10, with Bader's analysis of the density", "program": "our DFT code", "known_error": "In our tests on over 100 crystals, our DFT code's and VASP's mean charges of an element differed by 0.01 e in the median, and by about 0.3 e at most, in perchlorates, where our DFT code's match a calculation with all the electrons."}, "notes": ["Sites are numbered by element in the order of the structure's list, and are given only where an element's atoms differ by 0.05 e or more.", "A Bader charge is not an oxidation state: in a salt it's usually smaller, and in an alloy it also counts how the atoms share the space.", "Our own script averages the atoms' charges, and gives any maximum of the density on a bond between two like atoms of a non-metal or metalloid to those atoms.", "The remaining notes are on the crystal's structure and ground state.", "The gap in r²SCAN+rVV10 is typically 20 to 30% too narrow, by our tests."], "caution": "The crystal's structure or ground state is in some doubt; see the notes after the results.", "structure": {"cell": {"a": 14.609, "b": 12.226, "c": 22.337, "beta": 103.86}, "sites": [["Sr", "4e", 0, 0.1399, 0.25], ["Sr", "4e", 0, 0.7152, 0.25], ["Sr", "8f", 0.0876, 0.201, 0.946], ["Sr", "8f", 0.1561, 0.4894, 0.6062], ["Sr", "8f", 0.2283, 0.4923, 0.3881], ["P", "8f", 0.0176, 0.3038, 0.0818], ["P", "8f", 0.0528, 0.0521, 0.4424], ["P", "8f", 0.0748, 0.3087, 0.5106], ["P", "8f", 0.0772, 0.1392, 0.0867], ["P", "8f", 0.0863, 0.2892, 0.3626], ["P", "8f", 0.1115, 0.1352, 0.668], ["P", "8f", 0.1537, 0.1622, 0.507], ["P", "8f", 0.1553, 0.1298, 0.8269], ["P", "8f", 0.1606, 0.1487, 0.4077], ["P", "8f", 0.167, 0.0294, 0.7478], ["P", "8f", 0.1692, 0.2853, 0.2414], ["P", "8f", 0.1804, 0.4604, 0.2447], ["P", "8f", 0.1962, 0.2762, 0.6989], ["P", "8f", 0.2251, 0.2745, 0.807], ["Cl", "8f", 0.0362, 0.4057, 0.866], ["Cl", "8f", 0.2151, 0.3891, 0.0032]], "relaxed_in": "r²SCAN+rVV10", "starting_structure": "a calculated one from the Materials Project"}, "values": {"mean_charges_e": {"Sr": 1.55, "P": -0.32, "Cl": -0.84}, "charges_of_unlike_sites_e": {"P1": -0.19, "P2": -0.25, "P3": -0.5, "P4": -0.42, "P5": -0.41, "P6": -0.44, "P7": -0.2, "P8": -0.55, "P9": -0.25, "P10": -0.21, "P11": -0.17, "P12": -0.4, "P13": -0.26, "P14": -0.27}, "mean_basin_volumes_Å3": {"Sr": 19.6, "P": 24.4, "Cl": 31.9}}, "ground_state": {"method": "r²SCAN+rVV10", "program": "our DFT code", "energy_above_hull_meV_per_atom": 2, "magnetic_order": "none"}, "notes_on_the_results": {"notes": ["The remaining notes are on the crystal's structure and ground state.", "Learned potentials relaxed some other structures of this formula and put them higher, and DFT didn't calculate them, so one may still be lower."]}, "run_times": {"this_property": ["Our DFT code, r²SCAN+rVV10 single point with Bader charges (80 atoms, 24 k-points): 2.3 min on 16 vCPUs (Intel Xeon)."]}}